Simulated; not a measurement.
{"formula": "Sc6Pt5Sn", "space_group": "P2/m", "property": "Bader charges", "method": {"name": "r²SCAN, with Bader's analysis of the density", "program": "our DFT code", "known_error": "In our tests on over 100 crystals, our DFT code's and VASP's mean charges of an element differed by 0.01 e in the median, and by about 0.3 e at most, in perchlorates, where our DFT code's match a calculation with all the electrons."}, "notes": ["Sites are numbered by element in the order of the structure's list, and are given only where an element's atoms differ by 0.05 e or more.", "A Bader charge is not an oxidation state: in a salt it's usually smaller, and in an alloy it also counts how the atoms share the space.", "Our own script averages the atoms' charges, and gives any maximum of the density on a bond between two like atoms of a non-metal or metalloid to those atoms.", "Electrons between the atoms, as in an electride, count as an atom's unless the density has a maximum there.", "The values leave out spin–orbit coupling."], "values": {"mean_charges_e": {"Sc": 1.64, "Pt": -1.82, "Sn": -0.73}, "charges_of_unlike_sites_e": {"Pt1": -1.86, "Pt2": -1.73, "Pt3": -1.89}, "mean_basin_volumes_Å3": {"Sc": 10.5, "Pt": 26.9, "Sn": 24.3}}, "structure": {"cell": {"a": 4.701, "b": 6.584, "c": 7.507, "beta": 107.52}, "sites": [["Sc", "2i", 0, 0.2309, 0], ["Sc", "4o", 0.3231, 0.2488, 0.6534], ["Pt", "1d", 0.5, 0, 0], ["Pt", "2m", 0.1776, 0, 0.3426], ["Pt", "2n", 0.1543, 0.5, 0.2924], ["Sn", "1e", 0.5, 0.5, 0]], "relaxed_in": "r²SCAN", "starting_structure": "a calculated one from the Alexandria database"}, "ground_state": {"method": "r²SCAN", "program": "our DFT code", "energy_above_hull_meV_per_atom": 57, "magnetic_order": "none"}, "run_times": {"this_property": ["Our DFT code, r²SCAN single point with Bader charges (12 atoms, 400 k-points): 17 s on 16 vCPUs (AMD EPYC)."]}}